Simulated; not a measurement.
{"formula": "LaInO3", "space_group": "Pnma", "property": "relaxed structure and ground state", "method": {"name": "HSEsol", "program": "dft", "in_general": "The crystal is relaxed with density functional theory in a plane-wave PAW code, using HSEsol, a hybrid of PBEsol with a quarter of exact exchange at short range, with spin. DFT starts from a learned potential's guess (PET-MAD or PET-OMat) where that lies near the starting structure, and from the starting structure too where the guess goes far. A few collinear magnetic orders are tried wherever a moment survives, and the relaxation keeps the starting symmetry unless such an order lowers it. All this is at 0 K, for perfectly ordered crystals, without zero-point energy, spin–orbit coupling, a Hubbard U or long-range dispersion forces. Here r²SCAN relaxes each crystal first and searches its magnetic orders. HSEsol then relaxes it again on a coarser k-mesh, and its energy is corrected to the usual mesh by the change that r²SCAN shows between the two. In HSE06, where we tested it, that leaves an error of about 2 meV per atom in an insulator, and up to 20 in a metal. Where both functionals give a crystal no moments and a gap of over 0.15 eV, and r²SCAN shows that the coarser mesh displaces its structure, that is corrected in the same way.", "caveats": ["HSEsol keeps HSE06's screening length, which HSE06's authors chose partly by its agreement with 13 solids' measured band gaps, and this crystal may have been among them."]}, "values": {"volume_Å3_per_atom": 13.65, "density_g_per_cm3": 7.34, "formation_energy_eV_per_atom": -2.684, "band_gap_eV": 4.43, "least_direct_gap_eV": 4.43, "magnetic_order": "none"}, "structure": {"cell": {"a": 5.899, "b": 8.159, "c": 5.671}, "sites": [["La", "4c", 0.0553, 0.25, 0.4836], ["In", "4a", 0, 0, 0], ["O", "4c", 0.4549, 0.25, 0.6137], ["O", "8d", 0.1986, 0.5602, 0.6963]], "relaxed_in": "HSEsol", "starting_structure": "a measured one from the Crystallography Open Database", "before_relaxation": {"space_group": "Pnma", "cell": {"a": 5.94, "b": 8.216, "c": 5.723}, "sites": [["La", "4c", 0.0551, 0.25, 0.4831], ["In", "4a", 0, 0, 0], ["O", "4c", 0.471, 0.25, 0.615], ["O", "8d", 0.209, 0.5623, 0.692]]}}, "measured": ["Measured at 295 K: a = 5.940 Å, b = 8.216 Å and c = 5.723 Å (Park et al., Acta Crystallographica C, 2003; COD 2013696). The relaxed volume is 2.3% smaller. In the measured cell, the relaxed fractional coordinates put every atom within 0.10 Å of its measured place."], "notes_on_the_results": {"notes": ["Relaxed LaInO₃: space group Pnma, 20 atoms in the primitive cell, 13.65 Å³ per atom, 7.34 g/cm³", "Neighbours: La has 8 O at 2.36 to 2.93 Å [1 more O at 3.44 Å]. In has 6 O (2 at 2.14, 2 at 2.15 and 2 at 2.16 Å) [InO₆ octahedron]. O1 has 2 In at 2.16 Å and 2 La at 2.36 and 2.47 Å. O2 has 2 In at 2.14 and 2.15 Å (145° apart) and 3 La (1 at 2.38, 1 at 2.68 and 1 at 2.93 Å). The shortest La–In distance is 3.32 Å and La–La 3.96 Å.", "Formation energy: −2.684 eV per atom, from double hcp La (space group P6_3/mmc), tetragonal In (space group I4/mmm) and O₂ molecules.", "Magnetism: no moments.", "r²SCAN had relaxed the crystal to 14.08 Å³ per atom.", "Band gap (HSEsol): 4.43 eV, direct, at Γ. On this structure r²SCAN's gap is 3.70 eV, and direct."]}, "run_times": {"this_calculation": ["r²SCAN single point (20 atoms, 36 k-points, spin-polarised): 3 s on one H100 GPU.", "r²SCAN single point, 3 runs (20 atoms): from 6 s (18 k-points) to 24 s (150 k-points) on 4 vCPUs, summing to 44 s.", "r²SCAN relaxation (20 atoms, 36 k-points, 6 steps): 4 s on one H100 GPU.", "HSEsol relaxation (20 atoms, 18 k-points, 6 steps): 4.7 min on 16 vCPUs (AMD EPYC).", "r²SCAN single point with band energies (20 atoms, 36 k-points, bands at 72 k-points): 16 s on 16 vCPUs (AMD EPYC).", "r²SCAN single point with band energies (20 atoms, 36 k-points, bands at 4 k-points): 8 s on 4 vCPUs (AMD EPYC).", "HSEsol single point with band energies (20 atoms, 24 k-points, bands at 2 k-points): 63 s on 16 vCPUs (AMD EPYC).", "Together these used 1.7 vCPU-hours and 6 s of an H100."]}}